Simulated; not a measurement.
{"formula": "BaSn(OH)6", "space_group": "P2_1/c", "property": "elastic stiffness", "method": {"name": "r²SCAN, from the stresses under strains of about 1% with the atoms relaxed, at 0 K", "program": "dft", "known_error": "In our tests of r²SCAN on semiconductors and insulators without moments, the bulk modulus was typically 6% from the measured one (167 crystals), and the shear modulus 4%, mostly too high (57)."}, "notes": ["The constants are the independent ones, in Voigt's notation, with x along a and y in the plane of a and b.", "The first three moduli are a polycrystal's, as Hill's means of Reuss's and Voigt's bounds, and they give the sound speeds and the Debye temperature. The hydrostatic bulk modulus is a single crystal's, in the limit of zero pressure. The minimum conductivity is Cahill's estimate of what vibrations alone would carry in the same solid fully disordered, at high temperature, and isn't the crystal's.", "An elastically stable crystal can still have unstable vibrations.", "The values leave out spin–orbit coupling.", "The remaining notes are on the crystal's structure and ground state.", "The gap in r²SCAN is typically 20 to 30% too narrow, by our tests."], "structure": {"cell": {"a": 9.355, "b": 6.379, "c": 11.018, "beta": 118.21}, "sites": [["Ba", "4e", 0.1793, 0.0036, 0.7173], ["Sn", "2a", 0, 0, 0], ["Sn", "2d", 0.5, 0, 0.5], ["O", "4e", 0.0432, 0.5966, 0.693], ["O", "4e", 0.0902, 0.7124, 0.9807], ["O", "4e", 0.2213, 0.1486, 0.0817], ["O", "4e", 0.2872, 0.1583, 0.3944], ["O", "4e", 0.3729, 0.7167, 0.4549], ["O", "4e", 0.4941, 0.0213, 0.6885], ["H", "4e", 0.1308, 0.5121, 0.7635], ["H", "4e", 0.185, 0.729, 0.9662], ["H", "4e", 0.261, 0.2213, 0.4632], ["H", "4e", 0.3088, 0.0714, 0.1568], ["H", "4e", 0.4243, 0.6219, 0.5318], ["H", "4e", 0.4912, 0.1695, 0.7055]], "relaxed_in": "r²SCAN", "starting_structure": "a measured one from the Crystallography Open Database"}, "values": {"bulk_modulus_GPa": 43.9, "shear_modulus_GPa": 22.5, "young_modulus_GPa": 57.7, "poisson_ratio": 0.28, "elastically_stable": true, "elastic_constants_GPa": {"C11": 64.4, "C12": 29.1, "C13": 32.3, "C22": 74.4, "C23": 30.0, "C33": 76.2, "C44": 28.3, "C55": 21.3, "C66": 25.1, "C15": -0.8, "C25": 0.9, "C35": 8.1, "C46": 5.4}, "density_g_per_cm3": 4.1, "hydrostatic_bulk_modulus_GPa": 43.7, "bulk_modulus_bounds_GPa": [43.7, 44.2], "shear_modulus_bounds_GPa": [21.8, 23.2], "universal_anisotropy_index": 0.32, "bulk_over_shear_modulus": 1.95, "young_moduli_along_x_y_z_GPa": [45.8, 57.3, 53.0], "linear_compressibilities_along_x_y_z_per_TPa": [8.79, 7.29, 6.8], "longitudinal_sound_speed_km_per_s": 4.24, "transverse_sound_speed_km_per_s": 2.34, "mean_sound_speed_km_per_s": 2.61, "debye_temperature_K": 357, "minimum_lattice_thermal_conductivity_W_per_m_K": 1.0}, "ground_state": {"method": "r²SCAN", "program": "dft", "energy_above_hull_meV_per_atom": 0, "magnetic_order": "none"}, "run_times": {"this_property": ["r²SCAN relaxation in a fixed cell for the elastic constants, 9 runs (56 atoms, 36 k-points): from 57 s (5 steps) to 3.4 min (8 steps) on 16 vCPUs, summing to 14 min."]}}